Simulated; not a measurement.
{"formula": "MnAgAuGa", "space_group": "P-4m2", "property": "Mössbauer parameters", "of": {"nucleus": "197Au"}, "method": {"name": "r²SCAN", "program": "dft", "known_error": "Those of linear gold(I) were 11 to 38% too small, and those of square-planar gold(III) up to 1.9 mm/s off, most of all where the measured one is near zero. These runs use the DFT code's usual PAW data, as the ground state did."}, "notes": ["The hyperfine field rests on the calculated magnetic order, leaves out its orbital and dipolar parts, which can be as large, and isn't given as a value. It has hardly been tested at this nucleus, and may be several times off.", "Spin–orbit coupling is left out, which can move the gradients at and beside Au. In our tests it moved some heavy elements' by next to nothing, and Bi's in Bi₂Se₃ by over half.", "The gradients are those of the magnetic state, whose order, uneven filling of the orbitals or slight distortion can give a site a gradient or an asymmetry that the structure's symmetry forbids.", "The line was fitted to shifts from −1.47 to +2.45 mm/s, so one outside that range may be further off.", "The remaining notes are on the crystal's structure and ground state.", "r²SCAN can give a metal moments that are too large, or that the real one lacks, and can choose the wrong order."], "caution": "Some of these results are doubtful; see the notes after them.", "values": {"sites": {"Au1": {"isomer_shift_mm_per_s": null, "quadrupole_splitting_mm_per_s": -0.44, "Vzz_1e21_V_per_m2": -4.15, "asymmetry": 0, "Vzz_axis": "along c (towards a neighbouring Ag)", "contact_hyperfine_field_T": null}, "Au2": {"isomer_shift_mm_per_s": null, "quadrupole_splitting_mm_per_s": -0.34, "Vzz_1e21_V_per_m2": -3.24, "asymmetry": 0, "Vzz_axis": "along c (towards a neighbouring Ag)", "contact_hyperfine_field_T": null}}}, "structure": {"cell": {"a": 4.677, "c": 5.977}, "sites": [["Mn", "2g", 0, 0.5, 0.2465], ["Ag", "1a", 0, 0, 0], ["Ag", "1c", 0.5, 0.5, 0.5], ["Au", "1b", 0.5, 0.5, 0], ["Au", "1d", 0, 0, 0.5], ["Ga", "2g", 0, 0.5, 0.748]], "relaxed_in": "r²SCAN", "starting_structure": "a calculated one from the Alexandria database"}, "ground_state": {"method": "r²SCAN", "program": "dft", "energy_above_hull_meV_per_atom": 81, "magnetic_order": "antiferromagnetic", "kind_of_order_is_decided_in_this_method": false}, "notes_on_the_results": {"notes": ["The parameters are for atoms at rest. Velocities are for the γ ray of 77.3 keV. The splitting has the sign of eQVzz, for the ground level's tabulated quadrupole moment Q of +547 mb (Stone, IAEA, INDC(NDS)-0833, 2021). A site's number counts its element's sites in the structure's order.", "At Au1 the isomer shift comes out as +3.34 mm/s.", "At Au1 the calculation gives a contact hyperfine field of zero.", "At Au2 the isomer shift comes out as +3.03 mm/s.", "At Au2, a coarser mesh of k-points changes the quadrupole splitting by 0.04 mm/s.", "At Au2 the calculation gives a contact hyperfine field of size 102.6 T.", "By Löwdin's projections in the DFT code, Au1's d orbitals hold 9.64 electrons, and dxy + dx²−y² − (dxz + dyz)/2 − dz² is −0.01, with z along the axis of Vzz; Au2's d orbitals hold 9.64 electrons, and dxy + dx²−y² − (dxz + dyz)/2 − dz² is −0.01, with z along the axis of Vzz. These counts move charge from anions to cations, so they compare only between sites with like neighbours, and to about 0.03 electron. A positive imbalance makes Vzz more positive, but uneven p orbitals, which aren't counted, often outweigh it.", "The isomer shift is against a source in Pt, from the density at the nucleus by a straight line that is fitted to the measured shifts of 12 sites. It misses those by nearly a fifth of their range, so the shift isn't given as a value.", "The remaining notes are on the crystal's structure and ground state.", "The crystal's structure is within 0.1 Å of space group I-4m2.", "The crystal's relaxation began in space group F-43m with 4 atoms in the primitive cell, and didn't keep that symmetry.", "The magnetic order is undecided, since the lowest states are too close to rank with confidence.", "Against the structure on which the magnetic orders were first compared, the lowest one's relaxation strains the crystal by up to 6.7%."]}, "run_times": {"this_property": ["r²SCAN single point with electric field gradients (16 atoms, 726 k-points, spin-polarised): 3.5 min on 16 vCPUs (Intel Xeon).", "r²SCAN single point with electric field gradients on a coarser k-mesh as a check (16 atoms, 384 k-points, spin-polarised): 5.4 min on 4 vCPUs (Intel Xeon).", "r²SCAN single point (16 atoms, 864 k-points, spin-polarised): 1.9 min on 16 vCPUs (AMD EPYC).", "Together these used 1.8 vCPU-hours."]}}